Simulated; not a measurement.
{"material": "amorphous Ge₂₉Sb₂₇S₂₈Se₁₆", "family": "selector and phase-change alloys", "design": {"base": "Ge", "second": "Se", "second_percent": 16, "third": "Sb", "third_percent": 27, "fourth": "S", "fourth_percent": 28}, "nominal_atomic_percent": {"Ge": 29.0, "S": 28.0, "Sb": 27.0, "Se": 16.0}, "method": "One cell of this glass, which learned potentials quenched from the melt and DFT then relaxed. One cell's values scatter about the glass's. The melts were cooled under a load, which was chosen to bring six trial glasses near their measured densities. So fast a quench leaves more disorder than a real glass has, and the composition may really crystallise or unmix. VASP then calculated the cells in r²SCAN+rVV10 at one k-point, without spin. A cell counts as relaxed if no force is over 0.15 eV/Å. A learned potential proposes how the ions follow a strain or a field, and directions in which it slides are pinned. That can leave one cell's modulus a fifth too high. The moduli are Voigt's averages, an upper bound. Neighbours are counted within 0.4 Å of the sum of their covalent radii but not across four-membered rings, and their means are over the atoms. The mean bond length averages each kind of bond's median. The formation energy is from the elements' crystals and molecules, whose runs had their own cutoff and k-meshes, with no correction. The electrons' responses are plain r²SCAN's. The spectrum is of independent electrons on a finer mesh, with the empty bands raised by HSE06's shift. Tauc's line is fitted where α is 100,000 to 400,000 per cm. The index is at 1550 nm, from that spectrum alone. The index leaves out the defects' absorption, below the Tauc gap or under 0.25 eV in r²SCAN. A nearly gapless cell's index can be a fifth from the others'.", "check_against_measurements": {"summary": "Against measurements on chalcogenide films and glasses, this method's mean error, and its root-mean-square error in a change, were: density 3% low and 4% (32 cases, and 1 with no value); Young's modulus 14% low and 20% (32 cases); index 7% high and 11% (18 cases); dielectric constant κ 4% high and 24% (8 cases, and 2 with no value); Tauc gap 22% low and 29% (27 cases). Over amorphous materials of all sorts, they were 1% high and 2% for 50 bond lengths, and 1% high and 13% for 53 coordination numbers. Between like materials the Tauc gap did no better than predicting no change. There were too few cases to judge dielectric constant κ. No formation energy or thermal conductivity was compared.", "properties": {"density": {"bar": "met", "least_change_taken_as_resolved": "10%"}, "Young's modulus": {"bar": "missed, with an error in a change of 20%, against a bar of 13% and 44% for predicting no change", "least_change_taken_as_resolved": "22%"}, "refractive index": {"bar": "missed, with an error in a change of 11%, against a bar of 3.5% and 22% for predicting no change", "least_change_taken_as_resolved": "13%"}, "mean bond length": {"bar": "missed, with an error in a change of 2.7% among films, against a bar of 2% and 22% for predicting no change", "least_change_taken_as_resolved": "4%"}, "mean coordination number": {"bar": "missed, with an error in a change of 13% (15% among films), against a bar of 10% and 69% for predicting no change", "least_change_taken_as_resolved": "17%"}}, "failed": {"Tauc gap, between like materials": "an error in a change of 29%, against a bar of 9% and 24% for predicting no change"}}, "atoms_in_the_cell": {"Ge": 28, "S": 27, "Sb": 26, "Se": 16}, "density_g_per_cm3": 4.62, "youngs_modulus_gpa": 30.432, "mean_coordination": 2.969, "mean_bond_length_angstrom": 2.538, "formation_energy_ev_per_atom": -0.094, "bulk_modulus_gpa": 22.306, "shear_modulus_gpa": 11.956, "failures": [], "structure_from_the_learned_potential": {"cubic_cell_side_angstrom": 13.806, "positions_angstrom": {"Ge": [[10.664, 11.875, 12.321], [6.121, 6.326, 10.796], [10.786, 13.273, 6.4], [6.007, 12.448, 1.698], [2.46, 11.353, 2.507], [10.817, 2.071, 11.88], [4.91, 9.284, 4.422], [8.002, 4.966, 13.121], [0.508, 4.706, 7.306], [5.638, 2.683, 11.072], [7.945, 1.689, 11.229], [4.573, 2.389, 7.43], [12.088, 0.08, 12.535], [5.674, 5.76, 3.76], [1.033, 7.801, 8.703], [8.15, 10.809, 3.419], [13.419, 1.555, 5.56], [2.097, 10.979, 10.521], [5.52, 2.612, 1.448], [3.332, 0.607, 4.327], [3.504, 5.931, 2.427], [4.618, 1.583, 13.093], [11.468, 4.479, 0.531], [4.808, 4.593, 9.657], [13.545, 11.591, 10.148], [3.338, 10.723, 12.724], [0.395, 4.066, 2.67], [10.425, 10.983, 0.807]], "S": [[6.679, 7.784, 3.942], [4.263, 2.542, 3.521], [6.063, 7.206, 12.909], [4.913, 1.125, 9.552], [3.856, 13.241, 2.367], [8.961, 2.519, 13.184], [4.998, 5.353, 5.847], [8.961, 9.125, 11.46], [2.826, 12.576, 9.086], [2.661, 9.308, 9.042], [13.308, 3.981, 9.172], [7.023, 0.742, 1.928], [4.447, 0.202, 6.216], [1.29, 2.864, 6.306], [9.757, 2.068, 9.905], [0.389, 8.61, 12.251], [6.254, 11.165, 4.577], [6.918, 2.587, 7.169], [2.741, 4.338, 10.565], [10.238, 12.363, 8.428], [3.919, 4.656, 0.596], [11.851, 10.463, 11.014], [11.857, 1.382, 7.124], [1.945, 5.073, 3.879], [10.027, 6.165, 13.731], [12.568, 5.877, 6.443], [11.567, 7.134, 9.912]], "Sb": [[9.732, 12.882, 2.716], [10.749, 2.281, 2.111], [8.122, 9.693, 0.976], [12.468, 9.723, 1.855], [8.012, 12.871, 11.905], [6.759, 1.649, 4.516], [0.863, 13.193, 4.4], [2.216, 8.133, 1.67], [6.615, 9.501, 12.049], [5.225, 12.84, 12.894], [11.216, 5.169, 8.509], [2.385, 1.123, 9.858], [8.735, 8.548, 9.074], [12.964, 0.494, 1.284], [11.136, 7.752, 3.473], [7.698, 4.092, 3.144], [0.026, 6.626, 10.857], [12.882, 8.675, 7.075], [8.706, 7.094, 2.024], [2.69, 7.753, 12.678], [8.206, 11.156, 7.818], [1.922, 4.848, 12.858], [11.752, 11.556, 4.294], [9.788, 9.628, 5.188], [1.852, 11.298, 6.531], [7.08, 5.062, 7.111]], "Se": [[1.474, 11.509, 0.279], [4.345, 9.7, 1.907], [8.673, 13.772, 5.396], [2.299, 6.206, 7.436], [8.285, 5.325, 10.704], [13.29, 11.424, 7.716], [12.291, 3.891, 12.165], [12.303, 3.336, 4.052], [13.306, 5.823, 1.347], [2.342, 1.109, 12.445], [1.181, 2.163, 1.518], [6.133, 8.313, 9.378], [8.943, 5.09, 5.291], [13.262, 0.142, 10.436], [0.719, 9.275, 5.162], [6.741, 11.954, 9.866]]}}, "structure_relaxed_by_dft": {"cubic_cell_side_angstrom": 13.81, "positions_angstrom": {"Ge": [[10.586, 11.89, 12.124], [6.126, 6.348, 10.727], [10.887, 13.26, 6.518], [5.958, 12.509, 1.943], [2.494, 11.295, 2.586], [10.812, 2.122, 11.931], [4.796, 9.059, 4.488], [8.064, 5.406, 13.096], [0.592, 4.69, 7.316], [5.613, 2.699, 11.069], [7.923, 1.735, 11.265], [4.617, 2.397, 7.434], [12.046, 0.072, 12.494], [5.691, 5.723, 3.736], [1.102, 7.752, 8.706], [7.852, 11.019, 3.47], [13.445, 1.586, 5.653], [2.174, 10.939, 10.537], [5.492, 2.671, 1.359], [3.22, 0.679, 4.351], [3.492, 5.912, 2.445], [4.567, 1.533, 13.058], [11.199, 4.706, 0.599], [4.736, 4.596, 9.658], [13.622, 11.489, 10.205], [3.389, 10.681, 12.807], [0.357, 4.063, 2.619], [10.258, 11.134, 0.69]], "S": [[6.675, 7.73, 4.027], [4.303, 2.545, 3.445], [6.254, 7.218, 12.855], [4.886, 1.116, 9.551], [3.732, 13.295, 2.391], [8.964, 2.392, 13.23], [5.05, 5.178, 5.808], [9.002, 9.152, 11.359], [2.83, 12.523, 9.026], [2.741, 9.252, 9.053], [13.362, 4.026, 9.199], [7.044, 0.763, 1.976], [4.417, 0.243, 6.211], [1.383, 2.829, 6.363], [9.736, 2.086, 9.94], [0.544, 8.601, 12.212], [6.039, 10.945, 4.878], [6.999, 2.552, 7.251], [2.658, 4.378, 10.545], [10.186, 12.485, 8.598], [3.959, 4.673, 0.6], [12.04, 10.345, 11.211], [11.914, 1.417, 7.237], [1.948, 4.976, 3.874], [10.111, 6.702, 13.57], [12.641, 5.792, 6.394], [11.643, 7.205, 9.811]], "Sb": [[9.791, 12.987, 2.961], [10.945, 1.852, 2.136], [7.978, 9.795, 1.011], [12.309, 9.893, 1.795], [7.916, 12.952, 11.97], [6.657, 1.702, 4.434], [0.703, 13.247, 4.408], [2.172, 8.09, 1.643], [6.651, 9.61, 11.816], [5.211, 12.794, 13.106], [11.278, 5.165, 8.476], [2.337, 1.058, 9.82], [8.785, 8.553, 8.975], [13.181, 0.286, 1.186], [11.116, 7.852, 3.427], [7.698, 4.086, 3.02], [0.036, 6.596, 10.881], [12.889, 8.634, 7.099], [8.786, 7.207, 1.901], [2.785, 7.6, 12.713], [8.251, 11.228, 7.841], [1.869, 4.745, 12.905], [11.824, 11.467, 4.346], [9.605, 9.655, 5.112], [1.797, 11.259, 6.416], [7.177, 5.008, 7.037]], "Se": [[1.493, 11.433, 0.315], [4.341, 9.624, 1.943], [8.862, 0.148, 5.34], [2.391, 6.195, 7.408], [8.286, 5.361, 10.605], [13.298, 11.307, 7.741], [12.163, 4.024, 12.232], [12.326, 3.219, 4.03], [13.314, 5.876, 1.346], [2.261, 1.163, 12.41], [1.231, 2.127, 1.574], [6.146, 8.36, 9.267], [8.964, 5.046, 5.177], [13.284, 0.047, 10.41], [0.721, 9.143, 5.131], [6.694, 11.92, 9.924]]}}, "run_times": ["melt and quench on a learned NEP in LAMMPS, and an anneal on PET-MAD-S 1.6, 6 runs (97 to 103 atoms): 868 to 1,138 s each on 4 vCPUs (AMD EPYC, Intel Xeon).", "r²SCAN+rVV10 relaxation in VASP, 6 runs (97 to 103 atoms): 619 to 1,258 s each on 16 vCPUs (AMD EPYC, Intel Xeon).", "r²SCAN response to a field in VASP, 4 runs (97 to 103 atoms): 1,837 to 5,223 s each on 16 vCPUs (AMD EPYC, Intel Xeon).", "r²SCAN+rVV10 force constants in VASP, 4 runs (97 to 103 atoms): 433 to 764 s each on 16 vCPUs (AMD EPYC, Intel Xeon).", "r²SCAN+rVV10 elastic constants in VASP, 6 runs (97 to 103 atoms): 693 to 2,705 s each on 16 vCPUs (AMD EPYC, Intel Xeon).", "HSE06 levels in VASP, 4 runs (97 to 103 atoms): 154 to 280 s each on 16 vCPUs (AMD EPYC, Intel Xeon).", "r²SCAN optical spectrum in VASP, 4 runs (97 to 103 atoms): 462 to 728 s each on 16 vCPUs (AMD EPYC, Intel Xeon)."]}